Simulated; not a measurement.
{"formula": "RbYS2", "space_group": "R-3m", "property": "large polarons", "method": {"name": "r²SCAN+rVV10, by Fröhlich's model and Feynman's solution of it, from the band masses, the Born charges and the vibrations at Γ, with the response to a field in r²SCAN", "program": "dft", "known_error": "In our tests on six simple semiconductors and halides, the electrons' coupling lay within 20% of the value that follows from measurements in five (listed by Devreese, arXiv:cond-mat/0004497) and was half of it in CuCl (whose measured phonon we took from memory), and holes, edges of d or f bands and compounds of Pb, Bi or Po weren't tested."}, "notes": ["Masses are in electron masses, at the polar phonons' energy from each band edge, and α is the Fröhlich coupling. The model leaves out short-range forces, which can trap a carrier whatever its α.", "Here k is in the reciprocal vectors of the cell that is given.", "The remaining notes are on the crystal's structure and ground state.", "The gap in r²SCAN+rVV10 is typically 20 to 30% too narrow, by our tests."], "values": {"electron_frohlich_coupling": 1.94, "electron_polaron_binding_meV": 73, "electron_polaron_mass_m_e": 0.83, "hole_frohlich_coupling": 2.33, "hole_polaron_binding_meV": 87, "hole_polaron_mass_m_e": 1.4, "mean_longitudinal_polar_phonon_meV": 37}, "structure": {"cell": {"a": 4.046, "c": 22.828}, "sites": [["Rb", "3a", 0, 0, 0], ["Y", "3b", 0, 0, 0.5], ["S", "6c", 0, 0, 0.2313]], "relaxed_in": "r²SCAN+rVV10", "starting_structure": "a measured one from the Crystallography Open Database"}, "ground_state": {"method": "r²SCAN+rVV10", "program": "dft", "energy_above_hull_meV_per_atom": 0, "magnetic_order": "none"}, "notes_on_the_results": {"notes": ["ε∞ is 4.45 and ε₀ is 10.6, and 1/ε∞ − 1/ε₀, as a mean over directions, is 0.129. The longitudinal polar modes that screen most lie between 30 and 39 meV.", "Electrons, at the zone-boundary point k = (0, 0.5, 1): the conductivity mass is 0.54, and α uses ⟨√m⟩² = 0.60. Summed over the polar modes, α is 1.94, and with a mean phonon of 36 meV the length √(ħ/2mω) is 13.2 Å. The polaron is bound by 72.7 meV, and its mass is 0.83. With the band's anisotropy, the coupling is taken to add to the polaron's mass as α = 2.19 would in a round band. By direction and band, the masses run from about 0.34 to 1.6 or more, so one mass stands for them only roughly.", "Holes, at Γ: the conductivity mass is 0.81, and α uses ⟨√m⟩² = 0.87, over 2 bands. Summed over the polar modes, α is 2.33, and with a mean phonon of 36 meV the length √(ħ/2mω) is 11.0 Å. The polaron is bound by 86.9 meV, and its mass is 1.4. With the band's anisotropy, the coupling is taken to add to the polaron's mass as α = 2.71 would in a round band. The bands' mixing, which is left out, would make the polaron heavier. By direction and band, the masses run from about 0.28 to 2.8 or more, so one mass stands for them only roughly."]}, "run_times": {"this_property": ["r²SCAN+rVV10 finite-difference Γ-point phonons with their ground state (4 atoms, 100 k-points): 16 s on 4 vCPUs (AMD EPYC).", "r²SCAN DFPT permittivity and Born charges with their ground state (4 atoms, 100 k-points, further k-points of its own for the field's response): 15 s on 4 vCPUs (AMD EPYC).", "r²SCAN+rVV10 single point with band energies, 2 runs (4 atoms, 100 k-points): 7 s (bands at 98 k-points) and 7 s (bands at 56 k-points) on 4 vCPUs (AMD EPYC).", "Together these used 3.0 vCPU-minutes."]}}